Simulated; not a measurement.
{"title": "La dissolved in TiN", "series": ["Guests in TiN, on the Ti site", "La in conducting nitrides, on a metal's site"], "method": "Plane-wave PAW DFT in our DFT code, in a neutral periodic cell of the ideal crystal, of fixed size, at 0 K, with no zero-point energy or spin–orbit coupling. The learned potential PET-OMat-S 1.0 proposed starting structures, and gives none of the values. r²SCAN relaxed them with quicker settings: a 2×2×2 k-mesh, a smearing of 0.2 eV, coarser grids, larger cores for a host's late metals, and plane waves that fade out around 390 eV. r²SCAN's energies are single points at those structures, on a 6×6×6 mesh (interpolated from a coarser one) with that cutoff at 510 eV and a search for lower electronic and magnetic states, and are extrapolated from a smearing of 0.1 eV to none. PBEsol, RPBE and optB86b-vdW gave single points on the coarse mesh, with spin only where r²SCAN has moments and with those structures stretched to each one's own lattice, and take r²SCAN's correction for the mesh.", "definitions": "A solution energy is that of putting one guest atom in the crystal, and is positive where that costs energy. The guest comes from double hexagonal close-packed La. A removed host atom goes to a reservoir at either of two limits. Each is where the host meets that pure element (hexagonal close-packed Ti; N₂ gas) or, if that comes first, where the other element's vacancies cost nothing. Each method has its own limits, which are named as in r²SCAN. These are outer bounds, which ignore antisites, the host's other compounds and any that the guest would form. A relaxation volume is by how much the defect would swell a free crystal, from the cell's pressure. The strain energy is roughly what that swelling would take off the solution energy, and hasn't been taken off. A route's highest saddle includes the making of any vacancy, and so is its activation energy in equilibrium, along its easiest direction. Routes and sites that aren't listed aren't compared, and may be lower.", "known_errors": "These solution energies haven't been checked against measurements. In compounds, activation energies were on average 51% off the measured ones, and 9 of 10 were too high. That misses our mark for the values. In tests, a final mesh 1.6 times as dense moved 9 solution energies by 0.03 eV on average (0.9% of their size, and 0.06 eV at most). Cells of twice the size moved 15 solution energies by 0.05 eV on average (1.4% of their size, and 0.19 eV at most). VASP in our DFT code's place moved 9 solution energies by 0.01 eV on average (0.3% of their size, and 0.03 eV at most).", "host": {"name": "TiN", "structure": "rock salt", "space_group": "Fm-3m (225)", "r²SCAN lattice constants, Å": [4.232, 4.232, 4.232], "r²SCAN bulk modulus, GPa": 296, "supercell": "128 sites, at least 11.97 Å from their images", "formation energy, eV per atom": {"r²SCAN": -1.95, "PBEsol": -1.93, "RPBE": -1.52, "optB86b-vdW": -1.94}, "r²SCAN mean Bader charges, e": {"Ti": 1.83, "N": -1.83}, "r²SCAN chemical potentials, in eV from the pure elements'": {"Ti-rich (where N vacancies cost nothing)": {"Ti": -0.89, "N": -3.01}, "N-rich (where Ti vacancies cost nothing)": {"Ti": -3.11, "N": -0.8}}}, "sites": {"on the Ti site": {"solution energy, eV": {"against pure Ti": {"r²SCAN": 5.0, "PBEsol": 5.01, "RPBE": 4.41, "optB86b-vdW": 4.8}, "Ti-rich (where N vacancies cost nothing)": {"r²SCAN": 4.11, "PBEsol": 3.92, "RPBE": 3.42, "optB86b-vdW": 3.85}, "N-rich (where Ti vacancies cost nothing)": {"r²SCAN": 1.9, "PBEsol": 1.38, "RPBE": 1.66, "optB86b-vdW": 1.34}}, "agreement": "r²SCAN, PBEsol, RPBE and optB86b-vdW put its value against pure Ti from 4.41 to 5.01 eV, a spread of 12% of r²SCAN's value.", "in r²SCAN": {"guest's nearest atoms' distances, Å": {"N": [2.33, 2.33, 2.33, 2.33, 2.33, 2.33]}, "guest's Bader charge, e": 1.51, "guest's Bader volume, Å³": 15.1, "guest's moment, μB": 0.0, "relaxation volume, Å³": 16.8, "those distances in the perfect crystal, Å": {"N": [2.12, 2.12, 2.12, 2.12, 2.12, 2.12]}, "guest's distance from the site, Å": 0.0, "largest move of a host atom, Å": 0.21, "strain energy of the fixed cell, eV": 0.21, "atoms around the guest (x y z from it, Å)": "N 2.33 0.00 0.00; N 0.00 2.33 0.00; N 0.00 0.00 2.33; N 0.00 -2.33 0.00; N 0.00 0.00 -2.33; N -2.33 0.00 0.00; Ti 2.17 0.00 -2.17; Ti -2.17 0.00 2.17; Ti 2.17 -2.17 0.00; Ti 0.00 2.17 -2.17; Ti -2.17 2.17 0.00; Ti 0.00 -2.17 2.17; Ti 2.17 2.17 0.00; Ti 2.17 0.00 2.17; Ti 0.00 2.17 2.17; Ti -2.17 0.00 -2.17; Ti -2.17 -2.17 0.00; Ti 0.00 -2.17 -2.17"}}}, "compared": {"Ti-rich (where N vacancies cost nothing)": {"each route's highest saddle over the guest on its lowest site, eV": {"by Ti vacancies": {"r²SCAN": 5.43, "PBEsol": 5.9, "RPBE": 4.69, "optB86b-vdW": 5.77}}}, "N-rich (where Ti vacancies cost nothing)": {"each route's highest saddle over the guest on its lowest site, or in a pair with a vacancy where that lies lower, eV": {"by Ti vacancies": {"r²SCAN": 3.47, "PBEsol": 3.58, "RPBE": 3.15, "optB86b-vdW": 3.48}}, "such a pair's depth under the lowest site, with its vacancy paid for and with no clusters, eV": {"on Ti sites": {"r²SCAN": 0.26, "PBEsol": 0.22, "RPBE": 0.23, "optB86b-vdW": 0.22}}}}, "run_times": ["r²SCAN relaxation of the perfect supercell, in our DFT code (128 atoms): 56 s on 16 vCPUs (AMD EPYC).", "r²SCAN single points at the full cutoff, on the fine mesh with a search for lower electronic states, and on the coarse mesh, in our DFT code (128 atoms): 344 s on 32 vCPUs (AMD EPYC).", "single points in PBEsol, RPBE, optB86b-vdW, in our DFT code (128 atoms): 128 s on 8 vCPUs (AMD EPYC).", "relaxations of a reference crystal or molecule in each functional, in our DFT code, 8 runs (2 to 4 atoms): 6 to 32 s each on 8 vCPUs (AMD EPYC).", "a search for single sites' forms with the learned potential PET-OMat-S 1.0, which only proposes structures (128 atoms): 79 s on 4 vCPUs (Intel Xeon).", "r²SCAN relaxations of one site, in our DFT code (128 atoms): 87 s on 8 vCPUs (AMD EPYC 9755).", "r²SCAN single points at the full cutoff, on the fine mesh with a search for lower electronic states, and on the coarse mesh, in our DFT code (128 atoms): 35 s on one H100.", "single points in PBEsol, RPBE, optB86b-vdW, in our DFT code (128 atoms): 10 s on one H100."]}